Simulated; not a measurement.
{"formula": "Ru", "space_group": "P6_3/mmc", "property": "a first look at the mean thermal expansion and, from orthorhombic up, each axis's", "method": {"name": "quasi-harmonic phonons in a learned potential, starting from the crystal as relaxed in r²SCAN", "program": "the learned potential PET-OMat", "settings": {"potential": "PET-OMat"}, "run_in": "PET-OMat", "by_quantity": ["bulk modulus: PET-OMat, Reuss's bound at 300 K, on a structure that the potential relaxed and DFT didn't", "Grüneisen parameter: PET-OMat, quasi-harmonic to first order, on a structure that the potential relaxed and DFT didn't, at 300 K", "heat capacity: PET-OMat, quasi-harmonic to first order, at constant pressure, on a structure that the potential relaxed and DFT didn't, at 300 K", "linear thermal expansion: PET-OMat, quasi-harmonic to first order, on a structure that the potential relaxed and DFT didn't, at 300 K; a mean over directions", "mean linear thermal expansion: PET-OMat, quasi-harmonic to first order, on a structure that the potential relaxed and DFT didn't; a mean over directions"], "in_general": "The potential, not DFT, relaxes the crystal, whose phonons are calculated with it pulled and pushed. Grüneisen's relation gives the expansion, at the volume of 0 K. A potential's phonons can change erratically with strain. Which axis expands most is often wrong. The potential gives the forces and stresses. Our own scripts relax the crystal and take its compliance and force constants by finite differences, phonopy interpolates those, and the scripts sum over the modes.", "caveats": ["This first-order formula was chosen here over the full quasi-harmonic one because it matched measured expansions better, and this crystal may have been among those compared."]}, "values": {"mean_linear_thermal_expansion_at_300_K_by_a_learned_potential_in_10⁻⁶/K": 6.7, "mean_linear_thermal_expansion_from_300_to_1000_K_by_a_learned_potential_in_10⁻⁶/K": 7.1, "mean_Grüneisen_parameter_at_300_K_by_a_learned_potential": 2.07, "thermal_pressure_coefficient_at_300_K_by_a_learned_potential_in_MPa/K": 5.77, "Reuss_bulk_modulus_at_300_K_by_a_learned_potential_in_GPa": "284.4 (and 289.4 at 0 K without vibrations)", "heat_capacity_at_constant_pressure_at_300_K_by_a_learned_potential_in_J/(K·mol_of_atoms)": 23.5, "thermal_expansion_along_a_at_300_K_by_a_learned_potential_in_10⁻⁶/K": 6.4, "thermal_expansion_along_b_at_300_K_by_a_learned_potential_in_10⁻⁶/K": 6.4, "thermal_expansion_along_c_at_300_K_by_a_learned_potential_in_10⁻⁶/K": 7.3}, "structure": {"cell": {"a": 2.704, "c": 4.261}, "sites": [["Ru", "2c", "1/3", "2/3", 0.25]], "relaxed_in": "r²SCAN", "starting_structure": "a measured one from the Crystallography Open Database"}, "notes_on_the_results": {"notes": ["Thermal expansion, quasi-harmonic to first order, in the learned potential PET-OMat, which learned PBE. The potential itself relaxed the crystal, to 13.77 Å³ per atom, and every value here is for that structure, which DFT didn't relax. The phonons are on a dense mesh, with the crystal pulled and pushed a little. The axes are those of its cell in P6_3/mmc, with a = 2.72 and c = 4.29 Å. The values along them are very unsure: the length of our pulls alone can part two equivalent directions by 10 × 10⁻⁶/K, as it did when hcp Zr was treated as orthorhombic. It leaves out electrons, spins, defects, melting and other changes of phase, and any anharmonicity beyond the modes' shift with strain.", "At 300 K the mean linear coefficient is 6.7 × 10⁻⁶/K: 6.4 across c and 7.3 along c. The mean coefficient is 3.9 at 100 K, 6.1 at 200 K, 6.9 at 400 K, 7.0 at 500 K, 7.1 at 700 K, 7.2 at 1000 K and 7.2 at 1300 K, and averages 7.1 from 300 to 1000 K. The modes and the stiffness are kept as at 0 K, so a real crystal's coefficient usually rises further when hot.", "At 300 K the coefficient is the mean Grüneisen parameter, 2.07, times the heat capacity, 2.79 J/(K cm³), over three times the bulk modulus, 287.2 GPa by Reuss's bound, all at the volume that zero-point motion gives at 0 K. The first two multiply to the thermal pressure coefficient, by which the pressure rises at fixed volume: 5.77 MPa/K.", "The lowest third of the modes, at 145 cm⁻¹ on average, have a Grüneisen parameter of 1.80, and add 2.0 × 10⁻⁶/K to the mean coefficient. For the middle third (196 cm⁻¹) those are 2.07 and 2.2, and for the highest (235 cm⁻¹) 2.37 and 2.5.", "If the cell were held, the thermal pressure would grow by 5.53 across c and 6.35 along c, in MPa/K. The compliances that turn that into strain, at the volume of 0 K, are S₁₁ + S₁₂ = 1.64, S₁₃ = −0.42 and S₃₃ = 1.89 per TPa.", "Zero-point motion changes the static crystal's volume by +0.31%, and warming to 300 K by a further +0.39%. That takes the bulk modulus from the static crystal's 289.4 GPa to 284.4. The heat capacity at 300 K is 23.2 J/(K·mol of atoms) at constant volume, and 23.5 at constant pressure."], "on_the_method": {"caveats": ["The phonons are on a dense mesh, with the crystal pulled and pushed a little. The axes are those of its cell in P6_3/mmc, with a = 2.72 and c = 4.29 Å. The values along them are very unsure: the length of our pulls alone can part two equivalent directions by 10 × 10⁻⁶/K, as it did when hcp Zr was treated as orthorhombic. It leaves out electrons, spins, defects, melting and other changes of phase, and any anharmonicity beyond the modes' shift with strain."]}}, "run_times": {"this_calculation": ["The learned potential PET-OMat, relaxation (2 atoms): 9 s on 4 vCPUs (AMD EPYC).", "The learned potential PET-OMat, relaxation, and quasi-harmonic phonons in supercells (2-atom unit cell): 29 s on 4 vCPUs (AMD EPYC).", "Together these used 2.5 vCPU-minutes."]}}